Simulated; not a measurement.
{"formula": "Eu4PdPt3", "space_group": "Pmm2", "property": "Mössbauer parameters", "of": {"nucleus": "151Eu"}, "method": {"name": "r²SCAN", "program": "dft", "known_error": "In our tests its isomer shifts missed 26 measured ones by 1.3 mm/s on average, of a range of 14."}, "notes": ["The parameters are for atoms at rest. Velocities are for the γ ray of 21.54 keV. The coupling is eQVzz, for the ground level's tabulated quadrupole moment Q of +903 mb (Stone, IAEA, INDC(NDS)-0833, 2021). A site's number counts its element's sites in the structure's order.", "The isomer shift is against EuF₃, from the density at the nucleus by a straight line that is fitted to the measured shifts of 26 sites. It spreads the shifts of Eu(II) about half as widely again as they are measured. For Eu(III) it has held only in oxides and a fluoride. Beside Cl and Br, r²SCAN left that ion partly divalent, and its shift 4 mm/s too low. We haven't compared this nucleus's calculated couplings with measured ones.", "Spin–orbit coupling is left out, which can move the gradients at and beside Eu and Pt. In our tests it moved some heavy elements' by next to nothing, and Bi's in Bi₂Se₃ by over half.", "The gradients are those of the magnetic state, whose order, uneven filling of the orbitals or slight distortion can give a site a gradient or an asymmetry that the structure's symmetry forbids.", "In a metal, Eu that is really trivalent or of intermediate valence can come out too nearly divalent, with a shift that is several mm/s too low.", "The remaining notes are on the crystal's structure and ground state.", "r²SCAN puts Eu's filled 4f levels too high, which narrows the gap of a compound of divalent Eu or closes it, and its volume can be 5% too small. It also binds trivalent Eu too weakly, by about 0.6 eV for each Eu atom beyond its usual error, in our test against measurement.", "r²SCAN can choose the wrong magnetic order in a metal."], "caution": "The crystal's structure or ground state is in some doubt; see the notes after the results.", "values": {"sites": {"Eu1": {"isomer_shift_mm_per_s": -4.7, "quadrupole_coupling_mm_per_s": -3.47, "Vzz_1e21_V_per_m2": -2.76, "asymmetry": 0.48, "Vzz_axis": "along a"}, "Eu2": {"isomer_shift_mm_per_s": -4.6, "quadrupole_coupling_mm_per_s": -2.34, "Vzz_1e21_V_per_m2": -1.86, "asymmetry": 0.5, "Vzz_axis": "along a"}, "Eu3": {"isomer_shift_mm_per_s": -4.5, "quadrupole_coupling_mm_per_s": -1.92, "Vzz_1e21_V_per_m2": -1.53, "asymmetry": 0.8, "Vzz_axis": "along a"}, "Eu4": {"isomer_shift_mm_per_s": -4.7, "quadrupole_coupling_mm_per_s": -3.66, "Vzz_1e21_V_per_m2": -2.91, "asymmetry": 0.77, "Vzz_axis": "along c (towards a neighbouring Pt)"}}, "mean_isomer_shift_mm_per_s": -4.6}, "structure": {"cell": {"a": 4.019, "b": 4.407, "c": 10.999}, "sites": [["Eu", "1a", 0, 0, 0], ["Eu", "1b", 0, 0.5, 0.277], ["Eu", "1c", 0.5, 0, 0.4944], ["Eu", "1d", 0.5, 0.5, 0.7764], ["Pd", "1a", 0, 0, 0.7163], ["Pt", "1b", 0, 0.5, 0.5561], ["Pt", "1c", 0.5, 0, 0.2189], ["Pt", "1d", 0.5, 0.5, 0.0543]], "relaxed_in": "r²SCAN", "starting_structure": "a guess, made by putting other elements into another crystal's structure, and relaxing or resizing it with learned potentials"}, "ground_state": {"method": "r²SCAN", "program": "dft", "energy_above_hull_meV_per_atom": 1, "magnetic_order": "ferromagnetic"}, "notes_on_the_results": {"notes": ["No hyperfine field is given, since in our tests at Eu and Gd its contact part was 3 to 8 times the whole measured field.", "The remaining notes are on the crystal's structure and ground state.", "Spin–orbit coupling takes the ground state's density of states at the Fermi level from 1.21 to 1.97 per eV per atom. So large a change may come from a sharp peak, and is then unreliable."]}, "run_times": {"this_property": ["r²SCAN single point with electric field gradients, 2 runs (8 atoms, spin-polarised): 2.6 min (880 k-points) and 8.8 min (2,100 k-points) on 16 vCPUs (Intel Xeon)."]}}